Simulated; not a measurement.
{"formula": "Cr3PdB3", "space_group": "Cmcm", "property": "orbital make-up of the electronic states", "method": {"name": "r²SCAN, with Löwdin's projections of the states", "program": "our DFT code", "known_error": "In our tests on 61 crystals, our DFT code and VASP agreed within 0.05 eV on a centre and 1 point on a share nine times in ten, but another choice of orbitals often changes a share by 10 to 60% of itself, and typically moves a centre by 0.1 eV, or by 0.3 for an early metal's d and 0.7 for a metal's p."}, "notes": ["Our DFT code projects the states on free atoms' orbitals, made orthogonal by Löwdin's method, and our own script averages over energy, so counts and shares are approximate.", "A shell's centre is the mean energy of the middle 80% of its filled states, over all its element's atoms, and its marks are the means around their 10% and 90% points. Its count includes its share of the bonds, so a formally empty shell has one too.", "Energies are from the Fermi level, and states are counted down to −12 eV, or −17 for Cr 3d and B 2p. A shell may have gaps between its marks, so its centre is a mean and needn't be a level. Weight in a distant band can pull a mark far out, and the centre too.", "Densities of states are of both spins, and are converged to about 5%, except beside narrow peaks and in dips. Those at the Fermi level are averaged over about 0.1 eV, so beside a steep edge they take in its tail.", "The rest of the states lies in shells that aren't named, such as most elements' outer s, or in no orbital, as between the atoms. Most metals' empty p shells aren't projected on, so their neighbours' counts and shares take in part of that weight.", "The remaining notes are on the crystal's structure and ground state.", "r²SCAN puts the magnetic metals Cr, Fe and Co too low in energy beside many of their compounds, so one that has been made can seem unstable, most of all where that element is among its competing phases.", "r²SCAN can give a metal moments that are too large, or that the real one lacks, and can choose the wrong order."], "structure": {"cell": {"a": 3.176, "b": 8.191, "c": 10.811}, "sites": [["Cr", "4c", 0, 0.0037, 0.25], ["Cr", "8f", 0, 0.2906, 0.1189], ["Pd", "4a", 0, 0, 0], ["B", "4c", 0, 0.7155, 0.25], ["B", "8f", 0, 0.4038, 0.6168]], "relaxed_in": "r²SCAN", "starting_structure": "a guess, made by putting other elements into a known structure and scaling its cell"}, "values": {"filled_shells": {"Cr 3d": {"electrons_per_atom": 5.0, "centre_eV": -2.34, "lower_mark_eV": -5.7, "upper_mark_eV": -0.5}, "Pd 4d": {"electrons_per_atom": 9.0, "centre_eV": -4.67, "lower_mark_eV": -6.8, "upper_mark_eV": -1.9}, "B 2p": {"electrons_per_atom": 2.6, "centre_eV": -4.62, "lower_mark_eV": -8.4, "upper_mark_eV": -1.5}}, "states_at_the_fermi_level_per_eV_per_atom": 0.35, "mean_states_per_eV_per_atom_in_ranges_from_the_fermi_level": {"−1.5 to 0 eV": 0.64, "−0.3 to 0 eV": 0.37, "0 to 0.3 eV": 0.39, "0 to 1.5 eV": 0.52}, "shares_at_the_fermi_level_percent": {"Cr 3d": 72, "B 2p": 17, "Pd 4d": 5, "the rest": 6}, "states_at_the_fermi_level_per_eV_per_atom_of_its_element": {"Cr 3d": 0.58, "Pd 4d": 0.12, "B 2p": 0.14}}, "ground_state": {"method": "r²SCAN", "program": "our DFT code", "energy_above_hull_meV_per_atom": 191, "magnetic_order": "antiferromagnetic"}, "notes_on_the_results": {"notes": ["Within 1.5 eV of the Fermi level the density of states, per eV and atom and averaged over about 0.1 eV, is highest (0.90) at −1.35 eV. Within 1.5 eV of the Fermi level it is lowest (0.35) at the Fermi level."]}, "run_times": {"this_property": ["Our DFT code, r²SCAN single point with density of states (14 atoms, 576 k-points, 2,904-point k-mesh for the density of states, spin-polarised): 4.1 min on 16 vCPUs (AMD EPYC)."]}}